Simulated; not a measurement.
{"formula": "In2Ti2O7", "space_group": "C2/m", "property": "point defect", "of": {"defect": "Ti vacancy"}, "method": {"name": "HSE06 supercell at one k-point, with the atoms held where r²SCAN left them after a search in PBEsol, and corrected for its size", "program": "VASP 6.6.1, with our DFT code for the band gap and the permittivities, and pydefect 0.10.1 for the correction"}, "notes": ["Charges from +4 to −4 were calculated, in a supercell of 66 atoms whose images lie 10.4 Å apart. There, at one mean-value k-point, away from Γ, VASP relaxed 68 defect structures with PBEsol, and then, with r²SCAN, the best at each charge that the defect held. A relaxation stops, often at its first step in the second functional, once it is predicted to gain under 4 meV more in the first or 8 meV in the second, and that gain is counted. One that runs out of steps may have up to 50 meV left. The size correction (after Kumagai and Oba) uses a static permittivity of 10.6 to 18.1 by axis.", "The remaining notes are on the crystal's structure and ground state.", "In a wide-gap oxide of Ti, V, Nb, Ta, Mo or W, the gap in r²SCAN is typically 0 to 15% below the measured edge of absorption, by our tests."], "caution": "Some of these results are doubtful; see the notes after them.", "structure": {"cell": {"a": 6.493, "b": 9.064, "c": 5.208, "beta": 100.72}, "sites": [["In", "4g", 0, 0.3117, 0], ["Ti", "4i", 0.2501, 0, 0.3994], ["O", "2c", 0, 0, 0.5], ["O", "4i", 0.429, 0, 0.7271], ["O", "8j", 0.2322, 0.1699, 0.2062]], "relaxed_in": "r²SCAN", "starting_structure": "a calculated one, made by putting other elements into a structure from the Materials Project or the Crystallography Open Database and relaxing it with the learned potential PET-OMat"}, "values": {"stable_charges": null, "transition_levels": null}, "ground_state": {"method": "r²SCAN", "program": "our DFT code", "energy_above_hull_meV_per_atom": 33, "magnetic_order": "none"}, "notes_on_the_results": {"notes": ["VASP then ran HSE06 on nine of the defect's structures and on the perfect cell, with the atoms held. Those are the states that were stable in r²SCAN or might become so, and the hybrid hasn't tested any other charge. The valence-band top is the perfect cell's highest level, moved by r²SCAN's step from its k-point to the true top, and the gap of 4.9 eV is HSE06's by our DFT code.", "Its levels in HSE06 aren't settled, since not every run finished soundly.", "Counting from the valence-band top, the study from r²SCAN's energies, in the same gap, has (+3/+2) at 1.37 eV; (+2/+1) at 1.44 eV; (+1/0) at 2.22 eV; (0/−1) at 2.47 eV; (−1/−2) at 2.71 eV; (−2/−4) at 3.15 eV.", "These further numbers aren't settled. By HSE06's own states, at +4, +3, +2, +1, 0, −1, −2 and −4, (+3/+2) lies 1.18 eV above the valence-band top, (+2/+1) lies 1.67 eV above the valence-band top, (+1/0) lies 2.23 eV above the valence-band top, (0/−1) lies 2.12 eV below the conduction-band bottom, (−1/−2) lies 2.09 eV below the conduction-band bottom and (−2/−4) lies 1.62 eV below the conduction-band bottom."], "on_the_method": {"known_error": "This sort of defect wasn't checked systematically, but donors' levels deeper than 0.1 eV were 0.3 eV from measured ones on average, and anion vacancies' 0.5 eV."}}, "run_times": {"this_property": ["Our DFT code, r²SCAN single point (11 atoms, 64 k-points): 7 s on 4 vCPUs (AMD EPYC).", "Our DFT code, HSE06 single point with band energies (11 atoms, 36 k-points, bands at 5 k-points): 35 s on 16 vCPUs (AMD EPYC).", "Our DFT code, r²SCAN single point with band energies (11 atoms, 144 k-points, bands at 4 k-points): 9 s on 4 vCPUs (AMD EPYC).", "Our DFT code, r²SCAN DFPT Γ-point phonons, permittivity and Born charges with their ground state (11 atoms, 64 k-points, further k-points of its own for the field's response): 20 s on 16 vCPUs (AMD EPYC).", "pydefect, finite-size charge corrections, 73 runs: 1 to 3 s each on 4 vCPUs, summing to 3.0 min.", "Its runs, timed or not, include those on the perfect crystal, and the semilocal search for the defect's structures."]}}